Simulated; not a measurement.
{"formula": "Cr2N", "space_group": "I4_1/amd", "property": "optical response and colour of a metal", "method": {"name": "r²SCAN", "program": "dft", "known_error": "In our tests on 21 metals, its reflectance near 633 nm missed the measured one by 4 percentage points in the median, but by 19 to 28 in copper, TiN and AuAl₂, and in an earlier test by 38 in VN."}, "notes": ["The spectrum is that of independent particles, without local fields or spin–orbit coupling. The free electrons' damping isn't calculated, but taken as 0.1 eV. The transitions between bands are smeared by 0.1 eV, and their lifetimes, which would smooth peaks and dips, are left out.", "A reflectance is a flat surface's at normal incidence, and the colour is that of its mirror reflection in daylight. They and ε are means over polarisations. The film is free-standing and has that mean ε, and the sunlight is AM1.5G. The sphere is far smaller than the wavelength, and a value for a range is a mean over photon energy. The dip is the lowest clear local minimum from 390 to 750 nm, and its place is only rough.", "These are the figures of the magnetic order that is given, and can change much with that order. The plasma energy and colour can be far off if the moments are false.", "The lowest plasmon is taken as the first energy at which ε₁ rises through zero with an ε₂ under 2, or under 5 if that zero is sharp. The strongest peak of energy loss can lie far higher. Over 8 eV ε₁ often grazes zero, so the plasmon can be many eV wide, and another zero could have counted. Its energy hasn't been tested against measurement.", "The remaining notes are on the crystal's structure and ground state.", "A non-collinear magnetic order, of which none was calculated, may be lower.", "r²SCAN can give a metal moments that are too large, or that the real one lacks, and can choose the wrong order.", "r²SCAN puts the magnetic metals Cr, Fe and Co too low in energy beside many of their compounds, so this crystal's energy above the hull may be too high."], "caution": "The crystal's structure or ground state is in some doubt; see the notes after the results.", "structure": {"origin_choice": 2, "cell": {"a": 4.036, "c": 8.354}, "sites": [["Cr", "8e", 0, 0.25, 0.1113], ["N", "4a", 0, 0.75, 0.125]], "relaxed_in": "r²SCAN", "starting_structure": "a calculated one from the Alexandria database"}, "values": {"unscreened_plasma_energy_of_free_electrons_eV": 2.93, "least_unscreened_plasma_energy_over_polarisations_eV": 2.16, "polarisation_of_plasmon_and_onset": "across c", "lowest_plasmon_eV": 8.51, "interband_onset_eV": null, "reflectance_percent": {"450 nm": 42, "550 nm": 45, "633 nm": 44, "650 nm": 45}, "permittivity_at_633_nm": {"ε1": 4.5, "ε2": 14}, "dip_in_reflectance": {"wavelength_nm": 410, "reflectance_percent": 39}, "interband_ε2": {"0.5 eV": 27, "0.75 eV": 16, "1 eV": 15, "1.25 eV": 17, "1.5 eV": 22, "2 eV": 13, "3 eV": 11, "5 eV": 7.9}, "colour_CIELAB": {"L*": 73, "a*": -4, "b*": 3, "C*": 5}, "sunlight_absorbed_by_an_opaque_piece_percent": 53, "daylight_through_a_10_nm_film_percent": 29, "width_of_hyperbolic_range_eV": 0.0, "absorption_of_a_small_sphere_in_water_um2_per_um3": {"400 to 700 nm": 15, "700 to 1350 nm": 5.3}, "mean_interband_ε2_from_800_to_2500_nm": 18}, "ground_state": {"method": "r²SCAN", "program": "dft", "energy_above_hull_meV_per_atom": 153, "magnetic_order": "antiferromagnetic"}, "notes_on_the_results": {"notes": ["The free electrons' plasma energy is 2.93 eV (3.2 across c and 2.2 along c). The plasmon is given for light polarised across c, where the crystal conducts best. That polarisation's ε₁ first rises through zero at 0.80 eV, but with an ε₂ of 14 that is too damped to count as a plasmon. The lowest zero that is sharp, or has little loss, is the plasmon at 8.51 eV.", "Up to 8 eV, the mean ε₂ of the transitions between bands has a local peak of 24 at 1.6 eV. For light polarised across c, the ε₂ of the transitions between bands is already over 1 at 0.3 eV, the lowest energy that is looked at, so no onset is given. A clear window, in which it stays under 1 just above the plasmon, is looked for only where the plasmon lies under 5 eV.", "The absorption of a small sphere of it in water has no strong, clear peak between 0.5 and 5 eV, but rises to 61 μm² per μm³ by 5 eV. The sphere's plasmon needs ε₁ near −3.5 and a small ε₂.", "From 6.28 eV to 7.10 eV, ε₁ is negative for one polarisation and positive for another, and that is the widest of several such stretches. But to count as hyperbolic it has to be larger in size than ε₂ in both, and no such range is 0.05 eV wide. Within that stretch it comes nearest at 6.57 eV, where ε is −1.1 + 5.7i across c and 0.91 + 4.6i along c.", "The remaining notes are on the crystal's structure and ground state.", "Another structure of this formula, one built by analogy with a form of Mn₂N, in space group Pbcn, lies 26 meV per atom below the crystal.", "Another structure of this formula, a measured one (COD 4311894) in space group P-31m, lies 15 meV per atom below the crystal."]}, "run_times": {"this_property": ["r²SCAN single point with independent-particle optics (6 atoms, 12×12×12 k-mesh, 77 bands, k·p interpolation between the k-points, spin-polarised): 2.0 min on 4 vCPUs (Intel Xeon)."]}}